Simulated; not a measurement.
{"formula": "LiAc2FeO6", "space_group": "Fm-3m", "property": "refractive index and optical absorption", "method": {"name": "r²SCAN+U by independent particles, moved to HSE06's gap, without excitons, local fields, phonons or spin–orbit coupling", "program": "dft", "known_error": "We have no test on magnets, and in our tests on 54 other crystals with direct gaps over 1.2 eV, it missed the refractive index measured below the gap by 3% on average."}, "notes": ["In a magnet one shift for all transitions is crude, and those within an ion's own shell, which colour many such crystals, are missing. Its magnetic order, with its orbitals, has less symmetry than the given structure, and so adds to any difference between polarisations. Domains, or warmth, would average that part out.", "The onsets share the error of HSE06's gap. In our tests on 44 magnetic insulators of 3d metals, HSE06 missed the measured gap, mostly an edge of absorption, by 0.7 eV on average, and was usually too wide.", "The remaining notes are on the crystal's structure and ground state.", "In our tests on oxides, the gap in r²SCAN with a U missed measured ones by 0.5 eV on average, and was about as often too wide as too narrow.", "r²SCAN+U can choose the wrong magnetic order, or give one to a crystal that really has none."], "caution": "Some of these results are doubtful; see the notes after them.", "structure": {"cell": {"a": 7.797}, "sites": [["Li", "4a", 0, 0, 0], ["Fe", "4b", 0.5, 0.5, 0.5], ["Ac", "8c", 0.25, 0.25, 0.25], ["O", "24e", 0.2621, 0, 0]], "relaxed_in": "r²SCAN+U (U = 2.5 eV on Fe)", "starting_structure": "a calculated one from the Alexandria database"}, "values": {"refractive_index_at_long_wavelengths": 2.41, "electronic_permittivity": 5.8, "refractive_index_at_589_nm": 2.59, "abbe_number": 8.0, "onset_of_direct_absorption_at_1_per_μm_eV": 2.96, "onset_above_band_gap_eV": 0.39, "onset_of_direct_absorption_at_10_per_μm_eV": 3.23, "direct_absorption_at_589_nm_per_μm": 0, "efficiency_of_an_ideal_solar_cell_0.5_μm_thick_by_direct_absorption_percent": 4.4}, "ground_state": {"method": "r²SCAN+U", "program": "dft", "energy_above_hull_meV_per_atom": 0, "magnetic_order": "antiferromagnetic"}, "notes_on_the_results": {"notes": ["Every transition is moved up by 1.10 eV, which makes the least direct gap 2.80 eV, as in HSE06. The band gap in HSE06 is 2.57 eV, and without phonons nothing is absorbed between the two.", "The transition across r²SCAN+U's least direct gap is forbidden or nearly so: its Kane energy 2|p|²/m is under 0.01 eV. The first transition at that point whose mean Kane energy is 1 eV or more lies 2.55 eV higher.", "The polarisations' onsets lie close together: their spread, from where one reaches 1 per μm to where all do, is 0.03 eV.", "Up to 10 eV, the mean ε₂, smoothed by 0.1 eV, has peaks of 8.1 at 3.5 eV, 4.9 at 5.0 eV, 5.0 at 5.6 eV and 2.3 at 7.3 eV.", "Sunlight (AM1.5G) offers 5.4 mA/cm² above the band gap of 2.57 eV, of which a film 500 nm thick on a mirror, with no reflection at its front, absorbs 2.2 by direct transitions. With only the radiative loss of a perfect absorber with that gap, a film's efficiency would be 4.4%.", "The order of its spins splits polarisations that the given structure makes alike, so the spread of the onsets is unsure, and the birefringence may owe something to that order.", "Spin–orbit coupling, which is left out, narrows the band gap by an estimated 0.08 eV, and may move the onsets by as much. The Abbe number would be lower, with the edge so near to blue light.", "The remaining notes are on the crystal's structure and ground state.", "The crystal's relaxation began in space group C2/m with 10 atoms in the primitive cell, and ended within 0.03 Å of the higher symmetry of space group Fm-3m."]}, "run_times": {"this_property": ["HSE06 single point with band energies (20 atoms, 32 k-points, bands at 1 k-point, spin-polarised): 46 s on 32 vCPUs (AMD EPYC).", "r²SCAN+U single point with independent-particle optics, 2 runs (20 atoms, 216 k-points, spin-polarised): 61 s (1 k-point for the optics, 86 empty bands) and 31 min (113 empty bands, k·p interpolation between the k-points) on 16 vCPUs (AMD EPYC).", "Together these used 8.9 vCPU-hours."]}}